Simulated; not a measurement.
{"formula": "Cs2CdNp2S6", "space_group": "C2/m", "property": "effective masses", "method": {"name": "r²SCAN+rVV10 without spin–orbit coupling or phonons, as the bare bands' conductivity masses, averaged over each edge's carriers at 300 K", "program": "The DFT code and BoltzTraP2 26.3.1"}, "notes": ["A carrier's mass is the harmonic mean over directions.", "The distance to the next band is the least at one k-point, among the states within 0.1 eV of the edge.", "The masses are averaged over magnetic domains.", "The moments are held in their order, which a real crystal may have lost at 300 K. Another order, even of nearly the same energy, can halve or double a heavy mass.", "Values are capped at 50 mₑ. A heavier mass is only rough, and the interpolation's noise can make it far too light.", "In reality an actinide's 5f bands are much changed by spin–orbit coupling and by correlation, which are left out, so the figures for any edge that is made of them are only a rough guide.", "The remaining notes are on the crystal's structure and ground state.", "A partly filled 5f shell has several states in r²SCAN, and a calculation can end in one that is up to 0.1 eV per atom above the lowest, with another gap and another ranking of the magnetic orders.", "The ground state's moments on neptunium are the spins alone, without the orbital moments that spin–orbit coupling brings. The real moments on neptunium, and their order, may be quite different, or they may vanish.", "r²SCAN puts the filled 5f levels of neptunium too high and the empty ones too low, so the real gap may be much wider than r²SCAN's.", "With spin–orbit coupling a gap in r²SCAN+rVV10 is usually too narrow, so it needn't be nearer the real one than the gap without.", "r²SCAN+rVV10 can choose the wrong magnetic order, or give one to a crystal that really has none."], "caution": "Some of these results are doubtful; see the notes after them.", "structure": {"cell": {"a": 6.888, "b": 11.976, "c": 8.475, "beta": 104.9}, "sites": [["Cs", "4g", 0, 0.1621, 0], ["Cd", "2c", 0, 0, 0.5], ["Np", "4h", 0, 0.3339, 0.5], ["S", "4i", 0.2824, 0, 0.321], ["S", "8j", 0.2284, 0.1721, 0.68]], "relaxed_in": "r²SCAN+rVV10", "starting_structure": "a calculated one from the Alexandria database"}, "values": {"electron_mass_mₑ": 9.8, "electron_masses_by_direction_mₑ": {"along b": 4.6, "along a": 12, "normal to the ab plane": "over 50"}, "electron_density_of_states_mass_mₑ": 9.6, "effective_density_of_conduction_states_at_300_K_per_cm3": 7.5e+20, "distance_to_the_next_conduction_band_of_its_spin_eV": 0.02, "hole_mass_mₑ": 13, "hole_masses_by_direction_mₑ": {"along b": 7.4, "at 10° from the normal to the bc plane": 16, "at 10° from c": 31}, "hole_density_of_states_mass_mₑ": 13, "effective_density_of_valence_states_at_300_K_per_cm3": 1.2e+21, "distance_to_the_next_valence_band_of_its_spin_eV": 0.0}, "ground_state": {"method": "r²SCAN+rVV10", "program": "dft", "energy_above_hull_meV_per_atom": 0, "magnetic_order": "antiferromagnetic"}, "notes_on_the_results": {"notes": ["Electrons: 4.56 mₑ along b, 11.8 along a and 2000 normal to the ab plane, with a harmonic mean of 9.83. Their density-of-states mass, with all bands and valleys, is 9.63 mₑ. At the edge's own wavevector, the next band of its spin lies 0.08 eV higher. Among the states within 0.1 eV of the edge, that vertical distance falls to about 0.02 eV.", "HSE06 puts a band edge in another valley, so the masses may differ from these.", "The gap of these bands, 1.11 eV, is well under HSE06's, 2.40, so their edges may be other states than the real ones, or have other shapes.", "The magnetic cell is twice as large as the crystal's primitive cell. That folds the bands, so the next band can be the same one, brought from another wavevector."], "on_the_method": {"known_error": "We have no test on magnets or on bands as narrow as its electrons' and holes', whose masses depend strongly on the functional, and whose real carriers often hop as small polarons."}}, "run_times": {"this_property": ["r²SCAN+rVV10 single point with band energies, 6 runs (22 atoms, 72 k-points, spin-polarised): from 3.4 min (bands at 46 k-points) to 12 min (bands at 266 k-points) on 16 vCPUs (Intel Xeon), summing to 38 min.", "BoltzTraP2, band interpolation and Boltzmann transport (22 atoms, 20 bands, 577 irreducible k-points): 8 s on 4 vCPUs (Intel Xeon).", "Together these used 10 vCPU-hours."]}}